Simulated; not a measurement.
{"formula": "RbLiBe2Br6", "space_group": "R-3", "property": "effective masses", "method": {"name": "r²SCAN+rVV10 without spin–orbit coupling or phonons, as the bare bands' conductivity masses, averaged over each edge's carriers at 300 K", "program": "The DFT code and BoltzTraP2 26.3.1", "known_error": "We have no test on bands as narrow as its holes', whose masses depend strongly on the functional, and whose real carriers often hop as small polarons, while in our tests the electrons' masses of 12 semiconductors were 8% off HSE06's."}, "notes": ["A carrier's mass is the harmonic mean over directions.", "The distance to the next band is the least at one k-point, among the states within 0.1 eV of the edge.", "Coordinates of k are in the reciprocal axes of the conventional cell.", "The remaining notes are on the crystal's structure and ground state.", "The gap of a halide in r²SCAN+rVV10 is typically 25 to 35% too narrow, by our tests."], "caution": "Some of these results are doubtful; see the notes after them.", "structure": {"cell": {"a": 6.89, "c": 22.255}, "sites": [["Rb", "3a", 0, 0, 0], ["Li", "3b", 0, 0, 0.5], ["Be", "6c", 0, 0, 0.236], ["Br", "18f", 0.0107, 0.3918, 0.9066]], "relaxed_in": "r²SCAN+rVV10", "starting_structure": "a calculated one from the Alexandria database"}, "values": {"electron_mass_mₑ": 0.39, "electron_density_of_states_mass_mₑ": 0.39, "effective_density_of_conduction_states_at_300_K_per_cm3": 6e+18, "conduction_bottom_at": "Γ", "distance_to_the_next_conduction_band_eV": 0.28, "hole_mass_mₑ": 8.8, "hole_masses_by_direction_mₑ": {"in the ab plane": 7.0, "along c": 18}, "hole_density_of_states_mass_mₑ": 20, "effective_density_of_valence_states_at_300_K_per_cm3": 2.3e+21, "valence_top_at": "near k = (0.52, −0.43, 0.17)", "distance_to_the_next_valence_band_eV": 0.0}, "ground_state": {"method": "r²SCAN+rVV10", "program": "dft", "energy_above_hull_meV_per_atom": 72, "magnetic_order": "none"}, "notes_on_the_results": {"notes": ["With spin–orbit coupling the valence top is at Γ, so the holes' masses may differ from these."]}, "run_times": {"this_property": ["r²SCAN+rVV10 single point with band energies, 3 runs (10 atoms, 36 k-points): from 5 s (bands at 1 k-point) to 11 s (bands at 35 k-points) on 4 vCPUs (Intel Xeon), summing to 23 s.", "r²SCAN+rVV10 single point with band energies, 4 runs (10 atoms, 36 k-points): from 7 s (bands at 268 k-points) to 11 s (bands at 320 k-points) on 16 vCPUs (Intel Xeon), summing to 34 s.", "BoltzTraP2, band interpolation and Boltzmann transport (10 atoms, 9 bands, 502 irreducible k-points): 21 s on 4 vCPUs (Intel Xeon).", "Together these used 12 vCPU-minutes."]}}